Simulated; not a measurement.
{"formula": "La3CAs", "space_group": "Cmcm", "property": "electric field gradients and quadrupole couplings", "method": {"name": "r²SCAN+rVV10", "program": "dft", "known_error": "In our tests on 74 crystals, none a known magnet or with a U, 83 quadrupole couplings lay typically 10% from the measured ones, but small ones can be far off, and in four salts with nearly degenerate d orbitals Fe's Mössbauer splittings were mostly 1.6 to 3 times too large."}, "notes": ["The gradients are for atoms at rest. Vzz is the tensor's principal value of largest size. A coupling is the size of eQVzz/h, for the isotope's tabulated quadrupole moment Q (Stone, IAEA, INDC(NDS)-0833, 2021). A site's number counts its element's sites in the structure's order.", "The gradients are those of the magnetic state, whose order, uneven filling of the orbitals or slight distortion can give a site a gradient or an asymmetry that the structure's symmetry forbids. Where it makes a site's atoms differ, the largest is given. An NQR line leaves out the hyperfine field of that order, which would split it.", "The remaining notes are on the crystal's structure and ground state.", "r²SCAN+rVV10 can give a metal moments that are too large, or that the real one lacks, and can choose the wrong order."], "caution": "Some of these results are doubtful; see the notes after them.", "structure": {"cell": {"a": 4.056, "b": 12.076, "c": 10.364}, "sites": [["La", "4c", 0, 0.0568, 0.25], ["La", "8f", 0, 0.3628, 0.0478], ["C", "4a", 0, 0, 0], ["As", "4c", 0, 0.755, 0.25]], "relaxed_in": "r²SCAN+rVV10", "starting_structure": "a calculated one from the Alexandria database"}, "values": {"sites": {"La1": {"Vzz_1e21_V_per_m2": -23.0, "asymmetry": 0.06, "isotope": "139La", "quadrupole_coupling_size_MHz": 114, "highest_NQR_line_MHz": 24.5}, "La2": {"Vzz_1e21_V_per_m2": 20.0, "asymmetry": 0.27, "isotope": "139La", "quadrupole_coupling_size_MHz": 99.8, "highest_NQR_line_MHz": 21.2}, "C": {"Vzz_1e21_V_per_m2": -0.29, "asymmetry": 0.46}, "As": {"Vzz_1e21_V_per_m2": -5.12, "asymmetry": 0.37, "Vzz_axis": "along a", "isotope": "75As", "quadrupole_coupling_size_MHz": 38.5, "highest_NQR_line_MHz": 19.7}}}, "ground_state": {"method": "r²SCAN+rVV10", "program": "dft", "energy_above_hull_meV_per_atom": 55, "magnetic_order": "ferromagnetic", "kind_of_order_is_decided_in_this_method": false}, "notes_on_the_results": {"notes": ["By Löwdin's projections, As's p orbital along the axis of Vzz holds 1.33 electrons, and the two across it 1.28 each on average. These counts move charge from anions to cations, so they compare only between sites with like neighbours, and to about 0.03 electron. In our tests an imbalance of under 0.2 electron followed the gradient poorly.", "At La1, La2 and C, a coarser mesh of k-points may change the gradient by up to a quarter, or by 0.04 × 10²¹ V/m² where it is small.", "The remaining notes are on the crystal's structure and ground state.", "The magnetic order is undecided, since a rougher run with opposed spins, which are slight within the atomic spheres, ended near or below parallel spins and wasn't followed up."]}, "run_times": {"this_property": ["r²SCAN+rVV10 single point with electric field gradients, 2 runs (10 atoms, spin-polarised): 48 s (800 k-points) and 1.7 min (1,680 k-points) on 16 vCPUs (AMD EPYC).", "r²SCAN+rVV10 single point (10 atoms, 384 k-points, spin-polarised): 53 s on 16 vCPUs (AMD EPYC).", "Together these used 54 vCPU-minutes."]}}